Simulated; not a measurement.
{"material": "amorphous SiO₂/largely crystalline HfO₂ with an oxide layer of Nb", "family": "dipole layers between amorphous silica and largely crystalline hafnia", "design": {"dopant": "Nb", "codopant": null, "share": 50}, "added_cations_1e14_per_cm2": {"Nb": 7.26}, "method": "Learned potentials made this structure. NEP89 quenched the two films, and PET-MAD relaxed them, and then, with every mass set to 25 u, melted the middle of the stack at 5000 K, held it at 3200 K for 4.5 ps, cooled it to 1400 K in 9 ps and then to 100 K, and relaxed it. r²SCAN at 500 eV (PAW, Γ point, dipole correction) then relaxed it for up to 12 steps, towards 0.12 eV/Å. Atoms tagged 0 stayed where the potentials put them, and those tagged 2 moved as one body. The undoped stacks' and crystalline oxides' values were calculated beforehand in the DFT code, with the same PAW files. A threshold shift is the vacuum step of a blank, which is the same stack with a layer of HfO₂, less this stack's.", "check_against_measurements": "This method missed its check: for six elements, differences between mean shifts were 0.32 V off, where 0.25 was allowed and predicting no change gives 0.44. That supports a large change's direction, and not its size. The other quantities are unchecked. No measured shift was compared for Nb.", "limits": "There is no silicon channel, gate metal or fixed charge, and the layer was put at the interface by hand. The potentials have no explicit long-range electrostatics. PET-MAD's energies favour large dipoles more than r²SCAN's do, so it probably exaggerates differences between layers. The slab's free faces can set its gap. The melt's height is fixed by an assumed volume for each oxide, which the added thickness mostly repeats.", "note": "This is one small glass. Its step scatters from glass to glass by 0.6 to 1.2 V, depending on the layer, so only the mean of many is a prediction. A state's shares are as the DFT code divides it among the atoms, and another division would give other shares.", "zero_of_the_shifts": "The blank only adds HfO₂ to HfO₂, which should shift nothing, yet its vacuum step lies 0.26 ± 0.05 V from that of the stack with no layer, for an unknown cause. So the zero of these shifts is unsure by about that much, and those from the blank were mostly more negative than the measured ones. This layer's mean shift is negative from the blank and positive from the stack with no layer, so the calculation doesn't show which way it moves a threshold.", "threshold_shift_of_all_cells_V": {"mean": -0.194, "standard_error": 0.054, "cells": 128, "mean_from_the_stack_with_no_layer": 0.071}, "r2SCAN": {"vacuum_step_hafnia_less_silica_eV": -1.482, "slab_gap_eV": 3.202, "highest_filled_state_shares": {"Si": 0.0, "O": 0.95, "Hf": 0.02, "Nb": 0.03}, "lowest_empty_state_shares": {"Si": 0.01, "O": 0.34, "Hf": 0.02, "Nb": 0.63}, "threshold_shift_V": -0.54, "largest_force_left_eV_per_angstrom": 0.108, "dopants": {"Nb": {"effective_coordination_number": 4.29, "oxygen_bond_angstrom": 1.898, "share_of_its_oxygens_on_Si": 0.32, "share_of_its_oxygens_on_Hf": 0.55}}, "Si_O_Si_bridges": 42, "oxygens_on_one_Si": 12, "O_O_bonds": 0}, "structure_from_the_learned_potentials": {"cell_angstrom": [10.5, 10.5, 30.0], "elements": "Si O Si O Si O Si Si O O O Si O Si O O O Si O O O O Si O Si O O O O Si O O O O O O Si Si Si Si Si O O O O O Si O O O O O O O O O Si O O O Si Si O O O Si O Si O O Si Si O O Hf Hf O O Hf O Hf O O O O Hf Hf O Hf O Hf O O Hf O O O O O Hf O Hf O O O O Hf O O O O Hf O O Hf O O Hf Hf O O Hf O Hf Hf O Hf O O O Hf O O O Hf O O O O O O Hf Hf O Nb O Nb O O Nb O O Nb O O O O Nb O Nb O O O O O O O O O Nb O Nb", "tags": "0101000011111101111111011001100100101110100001111000001000010100110100101212211221211221122211122111212111112212111122111222121212212212221212221111111111111111111111111111", "positions_angstrom": [[3.743, 9.258, 7.324], [2.308, 4.348, 14.876], [0.996, 9.025, 6.483], [0.826, 2.254, 11.182], [5.669, 6.847, 7.49], [3.729, 0.395, 7.538], [1.188, 6.043, 6.163], [9.689, 3.949, 5.932], [3.385, 2.378, 13.476], [3.45, 6.794, 10.976], [0.278, 5.537, 17.048], [8.742, 1.171, 9.363], [9.306, 3.124, 15.368], [3.591, 5.186, 10.988], [6.398, 7.084, 8.915], [5.305, 6.447, 12.677], [2.873, 5.0, 17.544], [0.006, 7.681, 13.182], [2.07, 0.416, 12.57], [9.203, 10.457, 10.331], [9.827, 6.41, 12.474], [9.432, 3.918, 12.229], [3.985, 4.706, 6.285], [9.812, 8.977, 12.491], [2.033, 1.169, 11.133], [5.349, 4.508, 5.359], [6.988, 3.467, 7.193], [8.852, 2.508, 10.234], [3.435, 1.894, 10.772], [10.188, 5.199, 8.598], [9.614, 4.097, 7.559], [0.624, 8.396, 10.405], [8.946, 6.193, 8.882], [3.477, 3.138, 6.523], [3.012, 4.937, 12.529], [4.702, 2.614, 8.605], [8.638, 5.324, 12.322], [3.423, 3.945, 13.784], [4.023, 3.143, 9.95], [4.295, 1.884, 7.22], [10.099, 3.27, 10.912], [2.595, 9.152, 6.175], [4.532, 5.652, 7.535], [8.241, 4.316, 5.226], [0.747, 9.041, 8.093], [2.833, 4.306, 9.819], [1.678, 9.401, 17.372], [8.336, 8.137, 10.416], [0.111, 4.492, 9.973], [8.18, 1.117, 6.188], [0.695, 7.567, 5.816], [9.844, 1.242, 8.198], [0.072, 10.287, 5.994], [0.232, 5.026, 5.346], [1.881, 0.062, 9.976], [2.716, 5.594, 5.76], [6.854, 4.629, 6.041], [5.634, 1.477, 6.408], [7.288, 1.22, 8.599], [4.356, 8.936, 13.195], [9.772, 1.103, 6.546], [9.634, 8.99, 10.864], [5.046, 8.304, 6.988], [3.22, 8.6, 8.717], [7.681, 5.7, 11.045], [7.763, 6.76, 9.802], [6.85, 6.189, 6.551], [1.714, 9.081, 9.364], [0.929, 5.877, 7.774], [10.278, 2.436, 5.748], [2.491, 1.122, 13.984], [7.044, 1.832, 7.103], [1.688, 8.394, 21.161], [3.03, 3.115, 22.761], [7.628, 0.007, 16.814], [1.781, 6.606, 24.347], [5.885, 4.861, 24.771], [4.053, 7.026, 18.942], [2.893, 10.092, 20.65], [0.635, 4.857, 24.774], [1.782, 3.109, 24.347], [7.048, 9.918, 18.855], [8.28, 3.108, 22.761], [9.903, 10.032, 19.421], [2.804, 8.611, 16.477], [9.693, 8.357, 23.243], [7.032, 3.109, 24.348], [0.426, 8.286, 17.461], [0.022, 4.829, 19.03], [0.637, 8.357, 24.767], [4.444, 8.361, 23.243], [5.559, 10.11, 22.958], [3.769, 4.87, 21.09], [2.991, 6.701, 20.664], [0.645, 2.844, 17.47], [0.637, 1.359, 24.77], [8.279, 6.612, 22.76], [9.398, 1.421, 21.028], [6.927, 4.866, 20.607], [5.524, 8.498, 19.391], [3.078, 4.862, 24.719], [7.981, 6.557, 20.591], [0.307, 6.605, 22.958], [6.339, 7.643, 14.922], [6.891, 1.567, 20.377], [6.754, 6.923, 18.767], [8.245, 10.092, 20.576], [9.388, 8.291, 21.137], [0.31, 3.109, 22.957], [3.028, 10.108, 22.759], [1.079, 0.355, 17.206], [9.694, 4.857, 23.244], [1.751, 1.146, 20.183], [1.346, 6.324, 19.634], [3.723, 6.669, 16.974], [8.221, 5.908, 16.342], [8.329, 1.362, 24.719], [1.78, 10.107, 24.344], [0.32, 8.172, 19.677], [4.144, 1.292, 21.184], [2.089, 9.184, 18.933], [9.694, 1.36, 23.243], [5.886, 1.359, 24.772], [7.03, 6.61, 24.346], [8.06, 3.268, 20.712], [3.079, 8.359, 24.718], [3.028, 2.995, 20.632], [3.078, 1.361, 24.712], [5.463, 5.758, 16.41], [8.326, 4.86, 24.716], [4.444, 4.86, 23.244], [9.491, 4.952, 21.054], [8.329, 8.36, 24.719], [8.278, 10.111, 22.762], [0.039, 1.536, 19.079], [5.558, 3.11, 22.959], [3.029, 6.61, 22.76], [5.887, 8.362, 24.77], [6.926, 8.37, 20.854], [0.305, 10.108, 22.957], [4.27, 8.382, 21.074], [4.446, 1.359, 23.242], [7.032, 10.11, 24.348], [5.558, 6.611, 22.956], [6.853, 7.083, 16.885], [1.626, 7.705, 13.047], [2.243, 3.494, 16.589], [3.355, 0.071, 14.868], [4.402, 2.876, 19.155], [5.49, 1.393, 19.068], [10.221, 7.527, 14.781], [3.8, 6.972, 14.794], [3.49, 7.361, 12.887], [4.431, 10.262, 19.156], [6.004, 10.256, 15.457], [4.925, 4.267, 14.26], [8.255, 8.454, 16.81], [9.814, 6.989, 16.514], [9.372, 6.671, 19.008], [10.046, 1.656, 15.855], [3.473, 2.3, 16.648], [8.845, 0.337, 15.249], [5.24, 8.351, 17.098], [4.931, 4.193, 10.858], [7.673, 5.298, 13.626], [1.236, 1.705, 14.806], [1.289, 3.569, 19.883], [9.198, 3.268, 19.097], [6.308, 1.509, 17.463], [5.99, 5.849, 14.236], [9.074, 1.17, 17.6], [4.602, 9.188, 15.2]]}, "structure_after_r2SCAN": {"cell_angstrom": [10.5, 10.5, 30.0], "elements": "Si O Si O Si O Si Si O O O Si O Si O O O Si O O O O Si O Si O O O O Si O O O O O O Si Si Si Si Si O O O O O Si O O O O O O O O O Si O O O Si Si O O O Si O Si O O Si Si O O Hf Hf O O Hf O Hf O O O O Hf Hf O Hf O Hf O O Hf O O O O O Hf O Hf O O O O Hf O O O O Hf O O Hf O O Hf Hf O O Hf O Hf Hf O Hf O O O Hf O O O Hf O O O O O O Hf Hf O Nb O Nb O O Nb O O Nb O O O O Nb O Nb O O O O O O O O O Nb O Nb", "tags": "0101000011111101111111011001100100101110100001111000001000010100110100101212211221211221122211122111212111112212111122111222121212212212221212221111111111111111111111111111", "positions_angstrom": [[3.743, 9.258, 7.324], [2.206, 4.505, 14.875], [0.996, 9.025, 6.483], [0.782, 2.268, 11.16], [5.669, 6.847, 7.49], [3.729, 0.395, 7.538], [1.188, 6.043, 6.163], [9.689, 3.949, 5.932], [3.351, 2.53, 13.515], [3.518, 6.874, 11.02], [0.205, 5.78, 17.152], [8.74, 1.19, 9.366], [9.395, 3.355, 15.416], [3.624, 5.26, 11.003], [6.398, 7.084, 8.915], [5.311, 6.562, 12.79], [2.79, 5.245, 17.568], [0.002, 7.732, 13.223], [2.075, 0.53, 12.596], [9.218, 10.493, 10.344], [9.8, 6.442, 12.577], [9.392, 3.962, 12.226], [3.985, 4.706, 6.285], [9.821, 9.014, 12.494], [2.021, 1.223, 11.13], [5.349, 4.508, 5.359], [6.988, 3.467, 7.193], [8.826, 2.545, 10.213], [3.402, 1.983, 10.767], [10.188, 5.199, 8.598], [9.614, 4.097, 7.559], [0.632, 8.416, 10.41], [8.946, 6.193, 8.882], [3.477, 3.138, 6.523], [3.047, 5.041, 12.548], [4.702, 2.614, 8.605], [8.604, 5.368, 12.373], [3.38, 4.091, 13.848], [4.027, 3.212, 9.94], [4.295, 1.884, 7.22], [10.065, 3.301, 10.915], [2.595, 9.152, 6.175], [4.532, 5.652, 7.535], [8.241, 4.316, 5.226], [0.747, 9.041, 8.093], [2.855, 4.4, 9.822], [1.637, 9.624, 17.456], [8.361, 8.166, 10.394], [0.112, 4.505, 9.976], [8.18, 1.117, 6.188], [0.695, 7.567, 5.816], [9.844, 1.242, 8.198], [0.072, 10.287, 5.994], [0.232, 5.026, 5.346], [1.907, 0.074, 10.0], [2.716, 5.594, 5.76], [6.854, 4.629, 6.041], [5.634, 1.477, 6.408], [7.288, 1.22, 8.599], [4.332, 9.059, 13.249], [9.772, 1.103, 6.546], [9.646, 9.022, 10.866], [5.046, 8.304, 6.988], [3.22, 8.6, 8.717], [7.676, 5.767, 11.082], [7.774, 6.784, 9.804], [6.85, 6.189, 6.551], [1.72, 9.098, 9.368], [0.929, 5.877, 7.774], [10.278, 2.436, 5.748], [2.456, 1.27, 14.002], [7.044, 1.832, 7.103], [1.617, 8.668, 21.257], [2.94, 3.39, 22.86], [7.579, 0.253, 16.9], [1.692, 6.882, 24.446], [5.795, 5.136, 24.87], [3.987, 7.281, 19.027], [2.825, 10.357, 20.739], [0.545, 5.133, 24.872], [1.692, 3.384, 24.446], [6.989, 10.171, 18.956], [8.19, 3.384, 22.86], [9.838, 10.296, 19.531], [2.775, 8.833, 16.575], [9.604, 8.632, 23.342], [6.942, 3.385, 24.447], [0.372, 8.524, 17.55], [-0.051, 5.102, 19.153], [0.548, 8.633, 24.866], [4.354, 8.636, 23.342], [5.469, 10.386, 23.056], [3.691, 5.137, 21.184], [2.929, 6.972, 20.755], [0.608, 3.042, 17.543], [0.547, 1.635, 24.869], [8.189, 6.887, 22.86], [9.324, 1.697, 21.124], [6.868, 5.134, 20.714], [5.465, 8.752, 19.484], [2.988, 5.138, 24.818], [7.911, 6.829, 20.692], [0.218, 6.881, 23.056], [6.318, 7.783, 14.996], [6.817, 1.854, 20.442], [6.701, 7.173, 18.875], [8.183, 10.358, 20.669], [9.318, 8.554, 21.233], [0.22, 3.385, 23.056], [2.938, 10.384, 22.858], [1.031, 0.571, 17.262], [9.605, 5.132, 23.343], [1.697, 1.417, 20.263], [1.278, 6.58, 19.757], [3.696, 6.887, 17.057], [8.176, 6.153, 16.407], [8.239, 1.638, 24.818], [1.691, 10.383, 24.443], [0.254, 8.435, 19.776], [4.078, 1.559, 21.272], [2.025, 9.442, 19.027], [9.605, 1.635, 23.342], [5.796, 1.634, 24.872], [6.94, 6.885, 24.445], [7.997, 3.537, 20.805], [2.989, 8.635, 24.817], [2.961, 3.261, 20.719], [2.988, 1.636, 24.811], [5.44, 5.958, 16.544], [8.236, 5.136, 24.815], [4.354, 5.136, 23.343], [9.421, 5.218, 21.152], [8.24, 8.635, 24.818], [8.188, 10.386, 22.861], [-0.024, 1.805, 19.164], [5.468, 3.385, 23.058], [2.939, 6.885, 22.86], [5.797, 8.637, 24.869], [6.849, 8.639, 20.964], [0.216, 10.384, 23.056], [4.202, 8.655, 21.162], [4.356, 1.635, 23.34], [6.942, 10.385, 24.447], [5.468, 6.887, 23.055], [6.806, 7.309, 16.989], [1.62, 7.718, 13.062], [2.168, 3.723, 16.63], [3.334, 0.25, 14.905], [4.312, 3.122, 19.22], [5.41, 1.646, 19.144], [10.221, 7.7, 14.838], [3.756, 7.149, 14.874], [3.507, 7.46, 12.933], [4.367, 10.514, 19.239], [5.97, 10.427, 15.495], [4.849, 4.449, 14.397], [8.199, 8.695, 16.901], [9.77, 7.23, 16.581], [9.304, 6.938, 19.109], [10.025, 1.845, 15.92], [3.42, 2.558, 16.667], [8.751, 0.591, 15.322], [5.216, 8.573, 17.172], [4.949, 4.247, 10.856], [7.633, 5.356, 13.679], [1.187, 1.812, 14.824], [1.218, 3.823, 19.97], [9.135, 3.532, 19.179], [6.218, 1.726, 17.53], [5.992, 5.978, 14.359], [9.02, 1.398, 17.682], [4.571, 9.374, 15.238]]}, "run_times": ["melt and quench of 2 cells with the learned potential PET-MAD, 64 runs (172 atoms): 2,460 to 5,323 s each on 4 vCPUs (AMD EPYC, Intel Xeon).", "r²SCAN relaxation, 128 runs (172 atoms): 103 to 619 s each on 16 vCPUs (AMD EPYC, Intel Xeon).", "HSE06 single point, 4 runs (172 atoms): 422 to 573 s each on 16 vCPUs (AMD EPYC)."]}